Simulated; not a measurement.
{"formula": "Nd10OSe14", "space_group": "I4_1/acd", "property": "a calculation that gave no result", "of": "the gap and the moments in a hybrid functional", "method": {"name": "a hybrid functional, starting from the crystal as relaxed in r²SCAN+rVV10", "program": "The DFT code for the ground state", "settings": {"hybrid": "PBE0"}, "in_general": "Bands and any moments are made self-consistent in the hybrid from the ground state's magnetic order, with atoms held and without spin–orbit coupling. The less a crystal screens, the more exact exchange it needs. In our tests against 125 nonmagnetic solids' measured gaps, HSE06 was mostly nearer where PBE0 gave under 5 eV, which averaged 0.5 too wide. PBE0 was nearer above. Beyond 6.5 eV both fell short. The DFT code gives the levels and the moments, and our own scripts find the band edges among them.", "caveats": ["Our PAW files hold the 4f electrons of Nd in the core, as those of a trivalent ion, so its 4f moments and levels are left out unless a method treats that shell by name."]}, "notes": ["Its times may leave out other runs that it had begun."], "structure": {"origin_choice": 2, "cell": {"a": 15.652, "c": 20.69}, "sites": [["Nd", "16f", 0.1336, 0.3836, 0.125], ["Nd", "32g", 0.0048, 0.1209, 0.8097], ["Nd", "32g", 0.1298, 0.0271, 0.0474], ["O", "8a", 0, 0.25, 0.375], ["Se", "16e", 0.3541, 0, 0.25], ["Se", "32g", 0.0225, 0.1185, 0.5024], ["Se", "32g", 0.0386, 0.0705, 0.1717], ["Se", "32g", 0.1566, 0.0713, 0.9071]], "relaxed_in": "r²SCAN+rVV10", "starting_structure": "a measured one from the Crystallography Open Database"}, "notes_on_the_results": {"notes": ["For this cell, the quick way to the hybrid's levels needs more memory than its run had here, and the other way might outlast the hours that it's given."]}, "run_times": {"this_calculation": ["The DFT code, check of an input that wasn't run, unfinished, 2 runs: 13 to 16 s each on 32 vCPUs (AMD EPYC)."]}}